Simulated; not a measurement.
{"formula": "Ti7Bi2", "space_group": "P-62m", "property": "magnetic ground state among collinear orders", "method": {"name": "r²SCAN", "program": "dft", "known_error": "On metals with no moment on V to Ni or in an f shell in our tests, it told rightly whether a magnet has a net moment or is an antiferromagnet in 4 of 7, gave moments to 7 of 18 that have no magnetic order, and made weak magnets' moments several times too large. Its competing phases and elements may have used any of our builds. Put on one zero, their energies agreed within 0.13 meV per atom in nine of ten, but about one magnetic run in fifty ended in another state."}, "notes": ["The moments are spins alone, and a site's is that within a sphere whose radius is about 0.4 of its atom's shortest bond.", "A label such as Ti2 counts that element's sites, in the structure's order.", "The values with spin–orbit coupling rest on a further run, with no atom moved and the spins started along c. All the others leave it out.", "The polarisation is averaged over about 0.1 eV."], "caution": "Some of these results are doubtful; see the notes after them.", "structure": {"cell": {"a": 7.382, "c": 3.693}, "sites": [["Ti", "1a", 0, 0, 0], ["Ti", "3f", 0.384, 0, 0], ["Ti", "3g", 0.7621, 0, 0.5], ["Bi", "2d", "1/3", "2/3", 0.5]], "relaxed_in": "r²SCAN", "starting_structure": "a calculated one from the Open Quantum Materials Database"}, "values": {"magnetic_order": "ferrimagnetic", "kind_of_order_is_decided_in_this_method": false, "net_moment_μB_per_formula_unit": 0.04, "magnetisation_T": 0.003, "site_moments_μB": {"Ti2": [0.24, -0.52], "Ti3": [0.28, -0.5]}, "spin_polarisation_at_fermi_level_percent": 6, "with_spin_orbit": {"sizes_of_spin_moments_μB": {"Ti": {"from": 0.03, "to": 0.54}}}, "without_it_on_the_same_k_points": {"sizes_of_spin_moments_μB": {"Ti": {"from": 0.02, "to": 0.52}}}, "list_of_orders": [{"order": "the ground state's order (spins opposed in 2/3 of the Ti3–Ti3 pairs at 3.04 Å)", "energy_meV_per_magnetic_atom": -3.5}, {"order": "no moments", "energy_meV_per_magnetic_atom": 0}]}, "ground_state": {"method": "r²SCAN", "program": "dft", "energy_above_hull_meV_per_atom": 90}, "notes_on_the_results": {"notes": ["Another order lies about as low in the rougher runs, and the net moment is small, so the kind of order isn't decided.", "By their coarse meshes of k-points, the list's energies can be several meV off.", "Spins are opposed in 2/3 of the Ti3–Ti3 pairs at 3.04 Å and in all of the Ti2–Ti3 pairs at 3.09 Å. DFT often gives a metal weak moments that the real one lacks, so this one's may not be real.", "This is the lowest state found from 11 collinear starts. The list's distances and energies, per magnetic atom, are from rougher runs with fewer k-points, on the structure relaxed from parallel spins. With the two compared states relaxed and with the full k-points, this state lies 4.2 meV per magnetic atom below the state without moments. The atoms that count as magnetic here are 4/7 of the Ti.", "In its magnetic order, a distortion shifts atoms by up to 0.02 Å, which is averaged out in the structure that is given."]}}